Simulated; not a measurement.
{"subject": "A step of wet etching: the Ge–Sn bond of Ge(OH)₃–SnH₃, attacked in water by peracetic acid, as an oxidant, with 3 further water molecules", "context": "The cluster is a free molecule that stands for one site of GeSn, with no lattice to hold it. The etchant is met in mixtures of HF, H₂O₂ and acetic acid. Clusters and etchants are crossed systematically, so this needn't be a workable etch, and one step's rate isn't a film's etch rate.", "cluster_smiles": "[OH][Ge:1]([OH])([OH])[SnH3:2]", "etchant_smiles": "[OH:3][O:4]C(C)=O", "numbered_atoms": "1 is the centre, 2 leaves it, and 3 or an atom like it attacks, and parts from 4. Protons on N, O, S and halogens are free to move, so the names are of the starting forms.", "total_charge": 0, "method": {"search": "A learned potential (OrbMol-v2), with a correction for the solvent that we fitted to DFT, searched at random for the complexes, intermediates and saddles, with protons passing directly or by way of the other molecules. It kept only paths on which the named etchant breaks the named bond, though a water may bind the centre too, and which leave the cluster's other bonds whole. So an attack by another of the molecules, on another bond or on a capping group may be faster. Most of that search ran on a quicker network that we taught to copy the potential, which then refined the lowest. A further search sought only a 1,2-shift, in which the oxidant's O binds one end of the bond, and the other end moves on to it as the oxidant splits. All structures are closed shells, so no path by way of radicals, or of the solid's own electrons and holes, was searched.", "structures_and_vibrations": "B3LYP-D4 in PySCF, in a C-PCM continuum of water with SMD's radii (but at least 2 Å for metals), then converged the lowest candidates, followed each saddle downhill to both its ends by relaxations in short steps, and gave the vibrations, by differences of its forces. Its basis is def2-SVP on H to F, and def2-TZVP on heavier atoms without the main groups' f functions, with diffuse functions on N, chalcogens and halogens. Every structure, vibration and energy here is from DFT or beyond. ", "energies": "Final energies are single points by PySCF, in the def2-TZVPD basis with density fitting, in SMD's continuum of water at 25 °C, with SMD18's radii for Br and I and at least 2 Å for each metal. Elements past Kr have def2's scalar-relativistic core potentials, and there is no other relativity, no spin–orbit coupling and no counterpoise correction. The second continuum is C-PCM, with 1.2 times the van der Waals radii (1.32 Å for H, and at least 2.4 Å for metals) and no surface tensions. The values in a vacuum are on the same structures. There most ions with two or more negative charges don't bind their last electrons, which only the basis holds in. CCSD(T) is a composite estimate of its basis limit in a vacuum, with ωB97M-V's solvation energy added: Hartree–Fock in quadruple zeta, MP2's correlation extrapolated from triple and quadruple zeta (both by PySCF), and Psi4's DLPNO-CCSD(T) less its local MP2 in triple zeta, with its normal cut-offs, but for a tight one on pairs and looser ones on triples. The bases are jun-cc-pV(n+d)Z for H, B to F and Al to Cl, cc-pwCVnZ for the d block, and aug-cc-pwCVnZ less its highest diffuse shell for the heavier p block, with core potentials from Cu on. The d block's outer cores and the heavier p block's d shells are correlated, and other cores are frozen. On 14 small reactions of ours, the local approximation was 0.014 eV (0.6% of their mean size) from canonical CCSD(T) on average, and at most 0.04 eV (3%), and bound every complex a little too weakly.", "charges_and_bond_orders": "Charges, Wiberg's bond orders (both in intrinsic atomic orbitals) and frontier levels are ωB97M-V's in SMD. Atoms are numbered by their lines in that point's own structure, and angles are in degrees.", "free_energies": "A free energy adds to each method's energy the zero-point and thermal terms of a rigid rotor and harmonic oscillator, with Grimme's free-rotor entropy for soft modes, at 1 mol/L. Each state is the lowest arrangement that was found for it, with no symmetry number or entropy of conformers, so values are for one bond. Changes of conformer and of hydrogen bonds, the moves of protons away from an intermediate's centre or within the reactants' and products' complexes, and a metal's uptake of water are all taken to be fast.", "barriers_and_rates": "The barrier is the largest rise in free energy along the path, from the separate reactants, their complex, or any intermediate that is reached before that rise's top. B3LYP-D4, with estimated thermal terms, judges which minima off the path are so reached. But where such a minimum seemed deep enough to raise the barrier, and its way in lay within about 30 kJ/mol of that top, ωB97M-V at 25 °C settles it for all methods. Every method's barrier is along the path that is lowest by ωB97M-V, which needn't be its own lowest. Rates are Eyring's, with no tunnelling or recrossing. The continuum is that of pure water at 25 °C at every temperature, which is a rough stand-in for a hot or concentrated bath, and its own entropy is counted in the energy. Bringing molecules together costs a gas's entropy here, so a barrier from the separate reactants probably grows too fast with temperature, by roughly 15 kJ/mol in 100 K, and these rates give no reliable activation energy."}, "known_errors": "These calculations missed their check against measurements, in every method. On 31 measured rates of molecules in water, ωB97M-V's barriers are 13 kJ/mol (17%) off on average, which is over a hundredfold in rate. It orders 49 of 53 clearly different pairs of molecules' rates rightly, but its differences are about as far off as the measured ones are large. Against 19 etch rates of Si, Ge and their compounds, each taken as one site's barrier, it's 27 kJ/mol (30%) off, and orders only 16 of 21 clear pairs rightly, so it doesn't predict selectivities. Its 22 activation energies are 30 kJ/mol (51%) too low on average. No molecule tested an oxidation, fluoride's attack on Si, or any bond of Si or Ge but Si–O, and nothing tested HfO₂, ZrO₂, a low-k film or any III–V compound but AlN. In our oxidations by peroxides, ωB97M-V is on average 14 kJ/mol (about 12% of the barrier) above CCSD(T) at 100 highest saddles whose O–O is over 1.7 Å, by up to 49, but on average level with it at 292 shorter ones. So a barrier with a long O–O is probably too high, and its choice between two mechanisms with unlike O–O lengths is unreliable. The products' complex is the lowest oxidised form that was found, which may lie further steps beyond the last saddle. In our own tests, three new searches in place of the one, with an earlier and less thorough way of following them up, moved 102 barriers by 4 kJ/mol (6%) on average, 13 of them by over 10, and by at most 26. Converging and vibrating the structures again in a triple-zeta basis on every atom moved 21 smaller cases' barriers by 1.2 kJ/mol (1.4%) on average, and by at most 4. The forces leave out the grid's response. Adding it, on a finer grid, moved 34 structures' free energies by 0.3 kJ/mol on average (0.4% of a typical barrier), and by at most 3.", "separate_reactants": {"about": "The zero of every level is the cluster alone at 1 mol/L, and the etchant together with its waters at 1 mol/L, each in the continuum.", "cluster": {"centre": "Ge2", "centre's_charge": 1.27, "centre's_neighbours": [{"atoms": "Ge2–Sn5", "group": "SnH₃, which leaves", "length_ang": 2.63, "bond_order": 0.86, "charge": 0.58}, {"atoms": "Ge2–O1", "group": "OH", "length_ang": 1.817, "bond_order": 0.73, "charge": -0.89, "hydrogen_bonds_accepted": 0, "angle_from_the_leaving_atom": 115}, {"atoms": "Ge2–O3", "group": "OH", "length_ang": 1.804, "bond_order": 0.75, "charge": -0.89, "hydrogen_bonds_accepted": 0, "angle_from_the_leaving_atom": 118}, {"atoms": "Ge2–O4", "group": "OH", "length_ang": 1.81, "bond_order": 0.74, "charge": -0.89, "hydrogen_bonds_accepted": 0, "angle_from_the_leaving_atom": 117}], "highest_filled_eV": -9.668, "lowest_empty_eV": 0.619}, "etchant_with_its_waters": {"molecules": "C₂H₄O₃ + 3 H₂O", "highest_filled_eV": -11.032}}, "mechanism": "oxidation in several steps", "lowest_path_found": [{"point": "the reactants' complex", "molecules": "GeSnH₆O₃ + C₂H₄O₃ + 3 H₂O", "free_energy_at_25_C_kJ_per_mol": {"ωB97M-V": 20.4, "PBE0-D3(BJ)": 17.2, "r²SCAN-D4": 17.2, "LC-ωPBE-D3(BJ)": 19.9, "ωB97M-V in C-PCM": 21.6}, "energy_without_thermal_terms_by_ωB97M-V_kJ_per_mol": -43.4, "centre": "Ge2", "centre's_charge": 1.25, "centre's_neighbours": [{"atoms": "Ge2–Sn5", "group": "SnH₃, which leaves", "length_ang": 2.627, "bond_order": 0.87, "charge": 0.57}, {"atoms": "Ge2–O1", "group": "OH", "length_ang": 1.822, "bond_order": 0.72, "charge": -0.85, "hydrogen_bonds_accepted": 1, "angle_from_the_leaving_atom": 111}, {"atoms": "Ge2–O3", "group": "OH", "length_ang": 1.797, "bond_order": 0.77, "charge": -0.9, "hydrogen_bonds_accepted": 0, "angle_from_the_leaving_atom": 119}, {"atoms": "Ge2–O4", "group": "OH", "length_ang": 1.811, "bond_order": 0.75, "charge": -0.88, "hydrogen_bonds_accepted": 0, "angle_from_the_leaving_atom": 116}]}, {"point": "saddle 1", "what": "Between the two ends of its descents, Ge2–O6 forms.", "unstable_mode_per_cm": "44i", "that_mode_mostly_changes": ["Ge2–O6"], "free_energy_at_25_C_kJ_per_mol": {"ωB97M-V": 79.2, "PBE0-D3(BJ)": 74.8, "r²SCAN-D4": 69.1, "LC-ωPBE-D3(BJ)": 79.5, "ωB97M-V in C-PCM": 82.1}, "energy_without_thermal_terms_by_ωB97M-V_kJ_per_mol": 20.8, "centre": "Ge2", "centre's_charge": 1.24, "centre's_neighbours": [{"atoms": "Ge2–Sn5", "group": "SnH₃, which leaves", "length_ang": 2.634, "bond_order": 0.85, "charge": 0.61}, {"atoms": "Ge2–O1", "group": "OH", "length_ang": 1.792, "bond_order": 0.79, "charge": -0.88, "hydrogen_bonds_accepted": 0, "angle_from_the_leaving_atom": 122}, {"atoms": "Ge2–O3", "group": "OH₂", "length_ang": 1.901, "bond_order": 0.56, "charge": -0.71, "hydrogen_bonds_accepted": 0, "angle_from_the_leaving_atom": 108}, {"atoms": "Ge2–O4", "group": "OH", "length_ang": 1.798, "bond_order": 0.78, "charge": -0.87, "hydrogen_bonds_accepted": 0, "angle_from_the_leaving_atom": 120}, {"atoms": "Ge2–O6", "group": "O(O)", "length_ang": 3.035, "bond_order": 0.05, "charge": -0.6, "hydrogen_bonds_accepted": 2, "angle_from_the_leaving_atom": 89}], "other_imaginary_modes_counted_as_real_per_cm": ["106i"]}, {"point": "intermediate 1", "what": "an adduct", "molecules": "GeSnC₂H₁₀O₆ + 3 H₂O", "free_energy_at_25_C_kJ_per_mol": {"ωB97M-V": 32.9, "PBE0-D3(BJ)": 39.0, "r²SCAN-D4": 31.6, "LC-ωPBE-D3(BJ)": 38.6, "ωB97M-V in C-PCM": 30.0}, "energy_without_thermal_terms_by_ωB97M-V_kJ_per_mol": -33.6, "centre": "Ge2", "centre's_charge": 1.22, "centre's_neighbours": [{"atoms": "Ge2–Sn5", "group": "SnH₃, which leaves", "length_ang": 2.638, "bond_order": 0.86, "charge": 0.57}, {"atoms": "Ge2–O1", "group": "OH₂", "length_ang": 2.265, "bond_order": 0.26, "charge": -0.73, "hydrogen_bonds_accepted": 0, "angle_from_the_leaving_atom": 87}, {"atoms": "Ge2–O3", "group": "OH", "length_ang": 1.814, "bond_order": 0.75, "charge": -0.88, "hydrogen_bonds_accepted": 0, "angle_from_the_leaving_atom": 121}, {"atoms": "Ge2–O4", "group": "OH", "length_ang": 1.823, "bond_order": 0.71, "charge": -0.84, "hydrogen_bonds_accepted": 1, "angle_from_the_leaving_atom": 128}, {"atoms": "Ge2–O6", "group": "O(O)", "length_ang": 1.95, "bond_order": 0.52, "charge": -0.52, "hydrogen_bonds_accepted": 0, "angle_from_the_leaving_atom": 103}], "imaginary_modes_counted_as_real_per_cm": ["17i"]}, {"point": "saddle 2", "what": "Between the two ends of its descents, Sn5–O6 forms, Ge2–Sn5 breaks, O6–O7 breaks, H16 moves from O4 to O13 and H28 moves from O13 to O7.", "unstable_mode_per_cm": "431i", "that_mode_mostly_changes": ["O6–O7", "Sn5–O6"], "free_energy_at_25_C_kJ_per_mol": {"ωB97M-V": 97.0, "PBE0-D3(BJ)": 81.9, "r²SCAN-D4": 49.9, "LC-ωPBE-D3(BJ)": 118.2, "ωB97M-V in C-PCM": 88.4}, "energy_without_thermal_terms_by_ωB97M-V_kJ_per_mol": 33.4, "centre": "Ge2", "centre's_charge": 1.32, "centre's_neighbours": [{"atoms": "Ge2–Sn5", "group": "SnH₃(O), which leaves", "length_ang": 2.728, "bond_order": 0.66, "charge": 0.63}, {"atoms": "Ge2–O1", "group": "OH", "length_ang": 1.792, "bond_order": 0.77, "charge": -0.89, "hydrogen_bonds_accepted": 0, "angle_from_the_leaving_atom": 132}, {"atoms": "Ge2–O3", "group": "OH", "length_ang": 1.857, "bond_order": 0.63, "charge": -0.85, "hydrogen_bonds_accepted": 1, "angle_from_the_leaving_atom": 102}, {"atoms": "Ge2–O4", "group": "OH₂", "length_ang": 1.92, "bond_order": 0.52, "charge": -0.7, "hydrogen_bonds_accepted": 0, "angle_from_the_leaving_atom": 119}, {"atoms": "Ge2–O6", "group": "O(O)(Sn)", "length_ang": 1.957, "bond_order": 0.56, "charge": -0.55, "hydrogen_bonds_accepted": 0, "angle_from_the_leaving_atom": 64}], "other_changing_bonds": [{"atoms": "Sn5–O6", "length_ang": 2.573, "bond_order": 0.2}, {"atoms": "O6–O7", "length_ang": 1.644, "bond_order": 0.7}]}, {"point": "the products' complex", "molecules": "GeSnH₆O₄ + C₂H₄O₂ + 3 H₂O", "free_energy_at_25_C_kJ_per_mol": {"ωB97M-V": -348.4, "PBE0-D3(BJ)": -337.7, "r²SCAN-D4": -345.2, "LC-ωPBE-D3(BJ)": -353.8, "ωB97M-V in C-PCM": -343.7}, "energy_without_thermal_terms_by_ωB97M-V_kJ_per_mol": -417.5, "centre": "Ge2", "centre's_charge": 1.75, "centre's_neighbours": [{"atoms": "Ge2–Sn5", "group": "SnH₃(O), which leaves", "length_ang": 3.453, "bond_order": 0, "charge": 1.05}, {"atoms": "Ge2–O1", "group": "OH", "length_ang": 1.775, "bond_order": 0.77, "charge": -0.9, "hydrogen_bonds_accepted": 0}, {"atoms": "Ge2–O3", "group": "OH", "length_ang": 1.769, "bond_order": 0.79, "charge": -0.9, "hydrogen_bonds_accepted": 0}, {"atoms": "Ge2–O4", "group": "OH", "length_ang": 1.783, "bond_order": 0.76, "charge": -0.88, "hydrogen_bonds_accepted": 0}, {"atoms": "Ge2–O6", "group": "O(Sn)", "length_ang": 1.763, "bond_order": 0.8, "charge": -0.97, "hydrogen_bonds_accepted": 1}], "imaginary_modes_counted_as_real_per_cm": ["29i"]}], "barrier": {"at_25_C_kJ_per_mol": {"ωB97M-V": 97.0, "PBE0-D3(BJ)": 81.9, "r²SCAN-D4": 69.1, "LC-ωPBE-D3(BJ)": 118.2, "ωB97M-V in C-PCM": 88.4}, "range_over_the_methods_kJ_per_mol": 49.1, "that_range_as_percent_of_ωB97M-V's_barrier": 51, "by_ωB97M-V_it_runs": "from the separate reactants to saddle 2", "its_parts_by_ωB97M-V_kJ_per_mol": {"energy_in_a_vacuum": -9.6, "the_continuum": 43.0, "zero_point_energy": 4.7, "thermal_enthalpy": -2.3, "minus_T_times_entropy": 61.2}, "the_same_rise_by_the_structures'_B3LYP-D4_kJ_per_mol": 70.5}, "rates": [{"celsius": 25, "barrier_by_ωB97M-V_kJ_per_mol": 97.0, "log10_of_the_rate_per_second_with_1_mol_per_L_of_etchant": {"ωB97M-V": -4.2, "PBE0-D3(BJ)": -1.6, "r²SCAN-D4": 0.7, "LC-ωPBE-D3(BJ)": -7.9, "ωB97M-V in C-PCM": -2.7}, "log10_of_the_dilute_rate_constant_from_the_separate_reactants_by_ωB97M-V_L_per_mol_s": -4.2}, {"celsius": 80, "barrier_by_ωB97M-V_kJ_per_mol": 108.6, "log10_of_the_rate_per_second_with_1_mol_per_L_of_etchant": {"ωB97M-V": -3.2, "PBE0-D3(BJ)": -1.0, "r²SCAN-D4": 1.0, "LC-ωPBE-D3(BJ)": -6.3, "ωB97M-V in C-PCM": -1.9}}], "another_path": {"mechanism": "oxidation in several steps", "points": ["the reactants' complex", {"point": "saddle 3", "what": "Between the two ends of its descents, Sn5–O6 forms and Ge2–Sn5 breaks.", "unstable_mode_per_cm": "111i", "that_mode_mostly_changes": ["Ge2–Sn5", "Sn5–O6"], "free_energy_at_25_C_kJ_per_mol": {"ωB97M-V": 93.0, "PBE0-D3(BJ)": 93.5, "r²SCAN-D4": 81.4, "LC-ωPBE-D3(BJ)": 111.1, "ωB97M-V in C-PCM": 81.3}, "energy_without_thermal_terms_by_ωB97M-V_kJ_per_mol": 28.2, "centre": "Ge2", "centre's_charge": 1.05, "centre's_neighbours": [{"atoms": "Ge2–Sn5", "group": "SnH₃(O), which leaves", "length_ang": 2.903, "bond_order": 0.52, "charge": 0.85}, {"atoms": "Ge2–O1", "group": "OH", "length_ang": 1.83, "bond_order": 0.75, "charge": -0.85, "hydrogen_bonds_accepted": 1, "angle_from_the_leaving_atom": 131}, {"atoms": "Ge2–O3", "group": "OH₂", "length_ang": 1.998, "bond_order": 0.48, "charge": -0.7, "hydrogen_bonds_accepted": 0, "angle_from_the_leaving_atom": 100}, {"atoms": "Ge2–O4", "group": "OH", "length_ang": 1.829, "bond_order": 0.75, "charge": -0.89, "hydrogen_bonds_accepted": 0, "angle_from_the_leaving_atom": 128}], "other_changing_bonds": [{"atoms": "Sn5–O6", "length_ang": 2.236, "bond_order": 0.34}]}, {"point": "intermediate 2", "what": "an intermediate with the bond broken and nothing in its place", "molecules": "SnC₂H₆O₃ + GeH₄O₃ + 3 H₂O", "free_energy_at_25_C_kJ_per_mol": {"ωB97M-V": 64.2, "PBE0-D3(BJ)": 76.6, "r²SCAN-D4": 67.6, "LC-ωPBE-D3(BJ)": 91.9, "ωB97M-V in C-PCM": 67.2}, "energy_without_thermal_terms_by_ωB97M-V_kJ_per_mol": 2.9, "centre": "Ge2", "centre's_charge": 0.84, "centre's_neighbours": [{"atoms": "Ge2–Sn5", "group": "SnH₃(O), which leaves", "length_ang": 5.589, "bond_order": 0, "charge": 1.08}, {"atoms": "Ge2–O1", "group": "OH", "length_ang": 1.884, "bond_order": 0.71, "charge": -0.86, "hydrogen_bonds_accepted": 1, "angle_from_the_leaving_atom": 92}, {"atoms": "Ge2–O3", "group": "OH", "length_ang": 1.884, "bond_order": 0.72, "charge": -0.86, "hydrogen_bonds_accepted": 1, "angle_from_the_leaving_atom": 133}, {"atoms": "Ge2–O4", "group": "OH₂", "length_ang": 2.108, "bond_order": 0.43, "charge": -0.71, "hydrogen_bonds_accepted": 0, "angle_from_the_leaving_atom": 42}], "imaginary_modes_counted_as_real_per_cm": ["13i"]}, {"point": "saddle 4", "what": "Between the two ends of its descents, Ge2–O6 forms, O6–O7 breaks and H29 moves from O3 to O10.", "unstable_mode_per_cm": "403i", "that_mode_mostly_changes": ["O6–O7", "Ge2–O6"], "free_energy_at_25_C_kJ_per_mol": {"ωB97M-V": 98.1, "PBE0-D3(BJ)": 97.6, "r²SCAN-D4": 65.4, "LC-ωPBE-D3(BJ)": 133.2, "ωB97M-V in C-PCM": 89.4}, "energy_without_thermal_terms_by_ωB97M-V_kJ_per_mol": 41.8, "centre": "Ge2", "centre's_charge": 0.97, "centre's_neighbours": [{"atoms": "Ge2–Sn5", "group": "SnH₃(O), which leaves", "length_ang": 3.385, "bond_order": 0.17, "charge": 0.99}, {"atoms": "Ge2–O1", "group": "OH", "length_ang": 1.856, "bond_order": 0.72, "charge": -0.86, "hydrogen_bonds_accepted": 1, "angle_from_the_leaving_atom": 124}, {"atoms": "Ge2–O3", "group": "OH₂", "length_ang": 2.033, "bond_order": 0.45, "charge": -0.7, "hydrogen_bonds_accepted": 0, "angle_from_the_leaving_atom": 105}, {"atoms": "Ge2–O4", "group": "OH", "length_ang": 1.858, "bond_order": 0.71, "charge": -0.91, "hydrogen_bonds_accepted": 0, "angle_from_the_leaving_atom": 137}, {"atoms": "Ge2–O6", "group": "O(O)(Sn)", "length_ang": 2.409, "bond_order": 0.26, "charge": -0.52, "hydrogen_bonds_accepted": 1, "angle_from_the_leaving_atom": 38}], "other_changing_bonds": [{"atoms": "O6–O7", "length_ang": 1.609, "bond_order": 0.78}], "other_imaginary_modes_counted_as_real_per_cm": ["6i"]}, "the products' complex"], "barrier_at_25_C_kJ_per_mol": {"ωB97M-V": 98.1, "PBE0-D3(BJ)": 97.6, "r²SCAN-D4": 81.4, "LC-ωPBE-D3(BJ)": 133.2, "ωB97M-V in C-PCM": 89.4}}, "net_reaction": {"about": "That bond's reaction with the neutral reagent, between separate molecules in the continuum with no explicit water, each at 1 mol/L but for water, which is pure. The path's own products may differ from these, as by taking up water. Against eight measured equilibria, ωB97M-V's net reactions are 28 kJ/mol (109%) too favourable for the four in which HF replaces a borate's OH, and 6 (47%) off on average for the rest.", "smiles": "CC(=O)OO + [OH][Ge]([OH])([OH])[SnH3] >> CC(=O)O + [OH][Ge]([OH])([OH])[O][SnH3]", "free_energy_at_25_C_kJ_per_mol": {"ωB97M-V": -357.0, "PBE0-D3(BJ)": -338.8, "r²SCAN-D4": -344.4, "LC-ωPBE-D3(BJ)": -361.1, "CCSD(T)": -367.8, "ωB97M-V in C-PCM": -358.0}, "energy_without_thermal_terms_by_ωB97M-V_kJ_per_mol": -362.0}, "other_saddles_or_held_points": {"about": "These are the structures' own B3LYP-D4 energies, with no thermal terms, above the reactants' complex. None is on the paths above.", "list": [{"between": ["intermediate 2", "an intermediate with the bond whole"], "is_a_saddle": true, "energy_kJ_per_mol": 74.6, "changing_bonds_ang": ["Ge–Sn 2.85", "Sn–O 2.26"]}, {"between": ["the products' complex", "an intermediate with the bond whole"], "is_a_saddle": true, "energy_kJ_per_mol": 81.1, "changing_bonds_ang": ["Ge–Sn 3.09", "Ge–O 2.52", "O–O 1.58"]}, {"between": ["the products' complex", "intermediate 2"], "is_a_saddle": true, "energy_kJ_per_mol": 81.9, "changing_bonds_ang": ["Ge–O 2.59", "O–H 1.48", "O–O 1.61", "O–H 1.05"]}, {"between": ["the reactants' complex", "the products' complex"], "is_a_saddle": true, "energy_kJ_per_mol": 82.5, "changing_bonds_ang": ["Ge–Sn 2.73", "Ge–O 2.25", "Sn–O 2.40", "O–O 1.63"]}]}, "starts_in_the_search": 11852, "doubts": ["Some of these results are doubtful; see the notes after them."], "series": ["M(OH)₃–M′H₃, in which what changes is the elements M and M′", "Ge(OH)₃–SnH₃ with each etchant"], "structures_ang": {"the separate cluster": ["O -2.094 -0.642 -0.150", "Ge -0.361 -0.566 0.392", "O 0.138 -2.298 0.310", "O -0.402 -0.466 2.198", "Sn 1.116 1.217 -0.856", "H -2.398 0.211 -0.502", "H 0.283 -2.593 -0.602", "H -0.485 0.450 2.508", "H 2.706 1.077 -0.251", "H 0.452 2.754 -0.523", "H 1.045 0.856 -2.523"], "the reactants' complex": ["O -0.515 -0.749 1.566", "Ge -1.299 -1.589 0.152", "O 0.036 -2.346 -0.782", "O -2.017 -3.117 0.808", "Sn -2.957 0.024 -1.093", "O 0.911 1.362 1.081", "O -0.059 2.328 0.671", "C -0.037 2.570 -0.656", "C -0.999 3.660 -1.014", "O 0.683 1.977 -1.436", "O 1.471 -2.212 2.664", "O 3.371 -1.115 1.046", "O 1.997 -0.458 -1.248", "H 0.329 0.545 1.262", "H 0.735 -1.685 -1.006", "H -2.903 -2.971 1.177", "H -2.185 0.573 -2.511", "H -4.354 -0.887 -1.463", "H -3.326 1.318 -0.044", "H 0.162 -1.335 2.008", "H -1.625 3.310 -1.847", "H -1.624 3.953 -0.163", "H -0.415 4.527 -1.361", "H 1.372 -3.152 2.448", "H 2.201 -1.887 2.077", "H 2.930 -0.868 0.198", "H 4.098 -1.703 0.791", "H 1.572 0.431 -1.220", "H 2.451 -0.504 -2.103"], "saddle 1": ["O -0.417 2.744 -0.999", "Ge -1.352 1.272 -1.410", "O -1.314 0.178 0.144", "O -2.994 1.989 -1.259", "Sn -0.763 -0.239 -3.486", "O 1.488 0.929 -0.395", "O 2.292 -0.162 -0.863", "C 1.742 -1.354 -0.709", "C 2.614 -2.460 -1.222", "O 0.632 -1.541 -0.209", "O -1.044 1.314 2.327", "O -2.209 -0.234 4.263", "O 1.638 1.110 2.212", "H 0.519 2.460 -0.938", "H -1.241 0.684 1.093", "H -3.687 1.404 -1.603", "H -1.399 0.566 -4.848", "H 0.932 -0.367 -3.537", "H -1.526 -1.737 -3.203", "H 1.933 0.258 2.567", "H 2.758 -3.199 -0.420", "H 3.585 -2.088 -1.571", "H 2.087 -2.958 -2.051", "H -0.053 1.257 2.418", "H -1.426 0.756 3.049", "H -1.934 -1.163 4.202", "H -1.979 0.028 5.168", "H 1.634 0.993 1.205", "H -0.515 -0.440 0.078"], "intermediate 1": ["O -1.600 0.829 2.507", "Ge -0.810 -0.720 1.054", "O -1.297 -1.844 2.392", "O -2.267 -0.339 0.027", "Sn 1.483 0.580 1.165", "O -0.447 -2.110 -0.263", "O 0.950 -2.424 -0.256", "C 1.565 -2.146 -1.423", "C 3.007 -2.550 -1.372", "O 1.008 -1.632 -2.373", "O -1.088 0.333 -2.375", "O -1.837 3.051 1.076", "O -0.401 2.720 -1.224", "H -1.702 1.705 2.026", "H -1.212 -2.761 2.087", "H -2.825 0.349 0.422", "H 2.476 -0.310 2.234", "H 2.160 0.630 -0.399", "H 1.180 2.144 1.771", "H -1.631 0.079 -1.593", "H 3.195 -3.271 -2.182", "H 3.279 -2.992 -0.406", "H 3.620 -1.655 -1.563", "H -0.583 3.415 -1.873", "H -0.372 -0.334 -2.381", "H -1.459 3.833 1.506", "H -2.475 0.614 2.870", "H -1.316 2.938 0.238", "H -0.601 1.869 -1.692"], "saddle 2": ["O -1.279 0.104 -1.371", "Ge 0.273 -0.719 -1.016", "O -0.345 -2.348 -1.659", "O 0.162 -1.296 0.812", "Sn 2.731 -0.532 -2.185", "O 1.323 0.863 -0.545", "O 1.089 2.130 0.477", "C 0.097 2.929 0.145", "C 0.020 4.143 1.039", "O -0.674 2.739 -0.792", "O -2.718 -3.339 -0.847", "O -2.051 -2.355 1.568", "O 1.002 0.366 2.625", "H -1.144 1.068 -1.228", "H 0.361 -3.011 -1.710", "H 0.470 -0.647 1.531", "H 2.745 -1.997 -3.095", "H 4.018 -0.564 -1.062", "H 2.854 0.790 -3.261", "H -2.408 -2.764 0.733", "H 0.507 4.978 0.510", "H -1.035 4.403 1.204", "H 0.534 3.984 1.995", "H -3.423 -2.852 -1.301", "H -1.870 -2.986 -1.226", "H -1.914 -3.093 2.183", "H -0.716 -1.736 1.118", "H 1.065 1.170 2.068", "H 0.327 0.569 3.291"], "the products' complex": ["O -2.092 -1.774 1.328", "Ge -0.399 -2.305 1.254", "O 0.579 -1.801 2.639", "O -0.419 -4.075 1.464", "Sn -0.460 -1.529 -2.109", "O 0.371 -1.804 -0.250", "O 0.066 1.746 0.279", "C 0.460 2.077 -0.846", "C -0.296 3.022 -1.730", "O 1.573 1.619 -1.366", "O 1.548 0.715 2.333", "O 2.619 -0.337 -0.054", "O -2.506 0.846 0.738", "H -2.213 -0.813 1.101", "H 0.908 -0.868 2.561", "H -0.969 -4.520 0.799", "H -1.363 -0.093 -1.981", "H -1.394 -2.932 -2.360", "H 0.947 -1.416 -3.057", "H 1.838 -0.953 -0.101", "H 0.365 3.846 -2.039", "H -0.605 2.487 -2.641", "H -1.177 3.416 -1.210", "H 1.577 1.324 3.086", "H 1.006 1.156 1.636", "H 2.623 -0.042 0.876", "H 2.008 0.882 -0.794", "H -2.967 0.876 -0.114", "H -1.628 1.252 0.559"], "saddle 3": ["O -0.048 2.388 0.570", "Ge -0.741 1.483 -0.863", "O -1.563 -0.077 0.077", "O -2.277 2.475 -0.897", "Sn 0.549 0.116 -3.074", "O 1.218 -0.394 -1.002", "O 1.826 -1.694 -0.847", "C 1.016 -2.584 -0.271", "C 1.684 -3.916 -0.106", "O -0.127 -2.334 0.087", "O -2.591 0.298 2.430", "O -1.508 2.737 2.804", "O 2.472 1.224 0.812", "H 0.877 2.093 0.743", "H -1.972 0.057 1.001", "H -2.817 2.258 -1.672", "H -0.995 0.234 -3.837", "H 1.623 1.356 -3.548", "H 1.137 -1.456 -3.474", "H 2.153 0.607 0.108", "H 1.030 -4.690 -0.534", "H 1.788 -4.116 0.972", "H 2.670 -3.944 -0.584", "H -3.556 0.377 2.384", "H -2.259 1.206 2.668", "H -0.903 2.792 3.559", "H -0.924 2.656 2.003", "H 3.197 1.720 0.402", "H -0.961 -0.873 0.090"], "intermediate 2": ["O 2.105 0.641 0.381", "Ge 1.921 1.472 -1.300", "O 1.649 3.146 -0.479", "O -0.153 1.105 -1.389", "Sn -1.538 -2.537 -3.091", "O -0.314 -1.539 -1.696", "O -0.679 -1.998 -0.384", "C 0.388 -2.367 0.358", "C -0.060 -2.889 1.690", "O 1.535 -2.288 -0.032", "O 0.397 0.722 2.458", "O -0.497 4.225 0.760", "O -1.536 1.684 0.782", "H 2.217 -0.317 0.249", "H 1.920 3.848 -1.091", "H -0.287 0.131 -1.554", "H -1.100 -4.162 -2.862", "H -0.946 -1.763 -4.482", "H -3.106 -2.118 -2.590", "H 1.054 0.680 1.709", "H -1.095 -2.605 1.917", "H 0.016 -3.988 1.664", "H 0.623 -2.515 2.465", "H -0.953 1.268 1.465", "H 0.330 -0.186 2.789", "H -0.216 4.533 1.634", "H 0.322 3.846 0.342", "H -1.308 2.643 0.844", "H -0.688 1.324 -0.558"], "saddle 4": ["O -0.087 2.180 0.721", "Ge -0.899 1.480 -0.794", "O -1.732 -0.154 0.085", "O -2.426 2.500 -0.512", "Sn 0.797 0.265 -3.460", "O 0.695 -0.222 -1.399", "O 1.583 -1.551 -1.214", "C 1.078 -2.336 -0.289", "C 1.928 -3.558 -0.060", "O 0.044 -2.117 0.338", "O -2.948 0.267 2.379", "O -1.254 2.230 3.126", "O 2.538 1.180 0.245", "H 0.858 1.917 0.739", "H -2.190 -0.025 0.976", "H -3.044 2.403 -1.253", "H -0.769 0.033 -4.085", "H 1.415 1.846 -3.558", "H 1.910 -0.936 -3.936", "H 2.867 0.537 0.891", "H 1.284 -4.447 -0.131", "H 2.329 -3.506 0.964", "H 2.755 -3.631 -0.776", "H -2.382 0.992 2.760", "H -2.871 -0.474 2.998", "H -1.663 3.101 3.233", "H -0.798 2.261 2.239", "H 2.034 0.644 -0.403", "H -1.051 -0.880 0.174"]}, "notes_on_the_results": {"doubts": ["For saddle 1: a further imaginary mode of 106i cm⁻¹ remained, though it was pushed along that mode and relaxed again."]}, "run_times": ["search by a learned potential (OrbMol-v2) plus a model of solvation, 3 runs (29 atoms): 315 to 879 s each on 32 vCPUs (AMD EPYC, Intel Xeon).", "convergence of saddles, with the descents to their ends, by B3LYP-D4 in C-PCM water, in PySCF, 12 runs (29 atoms): 93 to 3,208 s each on 16 vCPUs (AMD EPYC, Intel Xeon).", "relaxation of the lowest candidates by B3LYP-D4 in C-PCM water, in PySCF, 4 runs (29 atoms): 634 to 930 s each on 16 vCPUs (AMD EPYC, Intel Xeon).", "vibrations by B3LYP-D4 in C-PCM water, in PySCF, 8 runs (29 atoms): 784 to 1,004 s each on 32 vCPUs (AMD EPYC, Intel Xeon).", "def2-TZVPD single points in PySCF, in four functionals in SMD water, and in ωB97M-V also in C-PCM and a vacuum, 14 runs (29 atoms): 755 to 1,361 s each on 8 vCPUs (AMD EPYC, Intel Xeon).", "search by a learned potential (OrbMol-v2) plus a model of solvation, 4 runs (11 to 18 atoms): 81 to 634 s each on 16 vCPUs (AMD EPYC).", "relaxation of the lowest candidates by B3LYP-D4 in C-PCM water, in PySCF, 5 runs (8 to 18 atoms): 30 to 316 s each on 4 vCPUs (AMD EPYC, Intel Xeon).", "vibrations by B3LYP-D4 in C-PCM water, in PySCF, 3 runs (8 to 11 atoms): 50 to 258 s each on 4 vCPUs (AMD EPYC).", "vibrations by B3LYP-D4 in C-PCM water, in PySCF, 2 runs (12 to 18 atoms): 130 to 214 s each on 16 vCPUs (AMD EPYC, Intel Xeon).", "search by a learned potential (OrbMol-v2) plus a model of solvation, 2 runs (8 to 9 atoms): 22 to 279 s each on 4 vCPUs (AMD EPYC).", "def2-TZVPD single points in PySCF, in four functionals in SMD water, and in ωB97M-V also in C-PCM and a vacuum, 5 runs (8 to 18 atoms): 44 to 325 s each on 4 vCPUs (AMD EPYC)."]}